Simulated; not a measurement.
{"formula": "HfZrPdAg", "space_group": "P4mm", "property": "orbital make-up of the electronic states", "method": {"name": "r²SCAN, with Löwdin's projections of the states", "program": "our DFT code", "known_error": "In our tests on 61 crystals, our DFT code and VASP agreed within 0.05 eV on a centre and 1 point on a share nine times in ten, but another choice of orbitals often changes a share by 10 to 60% of itself, and typically moves a centre by 0.1 eV, or by 0.3 for an early metal's d and 0.7 for a metal's p."}, "notes": ["Our DFT code projects the states on free atoms' orbitals, made orthogonal by Löwdin's method, and our own script averages over energy, so counts and shares are approximate.", "A shell's centre is the mean energy of the middle 80% of its filled states, over all its element's atoms, and its marks are the means around their 10% and 90% points. Its count includes its share of the bonds, so a formally empty shell has one too.", "Energies are from the Fermi level, and states are counted down to −12 eV, or −17 for Hf 5d and Zr 4d. A shell may have gaps between its marks, so its centre is a mean and needn't be a level. Weight in a distant band can pull a mark far out, and the centre too.", "Densities of states are of both spins, and are converged to about 5%, except beside narrow peaks and in dips. Those at the Fermi level are averaged over about 0.1 eV, so beside a steep edge they take in its tail.", "The rest of the states lies in shells that aren't named, such as most elements' outer s, or in no orbital, as between the atoms. Most metals' empty p shells aren't projected on, so their neighbours' counts and shares take in part of that weight.", "These states are calculated without spin–orbit coupling, which would split Hf 5d."], "structure": {"cell": {"a": 3.393, "c": 6.606}, "sites": [["Hf", "1a", 0, 0, 0], ["Zr", "1b", 0.5, 0.5, 0.2972], ["Pd", "1b", 0.5, 0.5, 0.7874], ["Ag", "1a", 0, 0, 0.5495]], "relaxed_in": "r²SCAN", "starting_structure": "a calculated one from the Alexandria database"}, "values": {"filled_shells": {"Hf 5d": {"electrons_per_atom": 2.9, "centre_eV": -1.92, "lower_mark_eV": -4.5, "upper_mark_eV": -0.5}, "Zr 4d": {"electrons_per_atom": 3.1, "centre_eV": -1.51, "lower_mark_eV": -4.6, "upper_mark_eV": -0.5}, "Pd 4d": {"electrons_per_atom": 9.3, "centre_eV": -3.33, "lower_mark_eV": -4.9, "upper_mark_eV": -2.0}, "Ag 4d": {"electrons_per_atom": 9.7, "centre_eV": -5.37, "lower_mark_eV": -5.9, "upper_mark_eV": -3.7}}, "states_at_the_fermi_level_per_eV_per_atom": 0.48, "mean_states_per_eV_per_atom_in_ranges_from_the_fermi_level": {"−1.5 to 0 eV": 0.85, "−0.3 to 0 eV": 0.44, "0 to 0.3 eV": 0.49, "0 to 1.5 eV": 0.48}, "shares_at_the_fermi_level_percent": {"Zr 4d": 36, "Hf 5d": 30, "Pd 4d": 5, "Ag 4d": 1, "the rest": 28}, "states_at_the_fermi_level_per_eV_per_atom_of_its_element": {"Hf 5d": 0.57, "Zr 4d": 0.69, "Pd 4d": 0.091, "Ag 4d": 0.026}}, "ground_state": {"method": "r²SCAN", "program": "our DFT code", "energy_above_hull_meV_per_atom": 0, "magnetic_order": "none"}, "notes_on_the_results": {"notes": ["Within 1.5 eV of the Fermi level the density of states, per eV and atom and averaged over about 0.1 eV, is highest (1.84) at −0.95 eV. It stays above half of that from −1.13 to −0.63 eV. Within 1.5 eV of the Fermi level it is lowest (0.37) at −0.35 eV."]}, "run_times": {"this_property": ["Our DFT code, r²SCAN single point with density of states (4 atoms, 726 k-points, 3,610-point k-mesh for the density of states): 48 s on 4 vCPUs (AMD EPYC)."]}}